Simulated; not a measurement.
{"formula": "VOF3", "space_group": "P2_1/c", "property": "pair of antisites", "of": {"defect": "F and O on each other's sites", "charge": 0}, "method": {"name": "r²SCAN+rVV10 supercell, relaxed in a fixed cell", "program": "dft", "known_error": "It wasn't checked against measurement; in our tests larger cells changed it by up to 0.52 eV, and may change it by more where the two atoms aren't neighbours or leave their sites."}, "notes": ["Two nearby atoms of unlike elements, from among F and O, were exchanged in a supercell of 80 atoms that repeats every 10.7 Å, and all atoms were relaxed in the fixed cell.", "Only the neutral defect was calculated, though in a crystal with a gap a charged one may cost less.", "An element's sites are numbered in the order in which the structure lists them.", "The remaining notes are on the crystal's structure and ground state.", "In our tests on thirteen oxides of pentavalent V, the gap in r²SCAN was from 13% narrower than the measured one to 30% wider, and more often wider."], "values": {"energy_to_exchange_two_nearby_atoms_eV": 0.14}, "structure": {"cell": {"a": 5.483, "b": 4.991, "c": 9.255, "beta": 91.19}, "sites": [["V", "4e", 0.1746, 0.0836, 0.3758], ["O", "4e", 0.3029, 0.1664, 0.9406], ["F", "4e", 0.0478, 0.2066, 0.2102], ["F", "4e", 0.1537, 0.6365, 0.0458], ["F", "4e", 0.4105, 0.6105, 0.8146]], "relaxed_in": "r²SCAN+rVV10", "starting_structure": "a measured one from the Crystallography Open Database"}, "ground_state": {"method": "r²SCAN+rVV10", "program": "dft", "energy_above_hull_meV_per_atom": 0, "magnetic_order": "none"}, "notes_on_the_results": {"notes": ["The cheapest pair is F3–O (2.58 Å), whose exchange takes 0.14 eV.", "The mean distance to the atoms that were nearest to each site goes from 1.72 to 1.55 Å with O on F3's site (1 V) and from 1.55 to 1.71 Å with F on O's site (1 V).", "The crystal's gap in r²SCAN+rVV10 is 3.79 eV, and the swap leaves no level deep in it, and no free electrons or holes. Its empty levels lie down to about 0.2 eV under the conduction band.", "A learned potential (PET-OMat) finds the crystal itself ready to distort, which may be its own error, so DFT started from the undistorted crystal. Other minima weren't looked for, and one may be lower. Also relaxed: F1–O (2.60 Å), 0.06 eV higher; F2–O (2.68 Å), 0.28 eV higher; F2–O (2.70 Å), 0.43 eV higher; F1–O (2.89 Å), 1.49 eV higher; F2–O (2.94 Å), 1.81 eV higher; F3–O (2.95 Å), 2.04 eV higher; F3–O (2.88 Å), 2.08 eV higher. The relaxation kept any symmetry that the pair has, which may be all that stops its atoms from going back."]}, "run_times": {"this_property": ["The learned potential PET-OMat, relaxations of a supercell with an antisite pair (80 atoms, 8 defect positions): 2.2 min on 16 vCPUs (AMD EPYC).", "r²SCAN+rVV10 relaxation in a fixed cell, 11 runs (80 atoms, 9 k-points): from 28 s (6 steps) to 5.0 min (spin-polarised, 9 steps) on 16 vCPUs, summing to 20 min.", "r²SCAN+rVV10 single point, 18 runs (80 atoms): from 24 s to 2.8 min (both of those: 9 k-points, spin-polarised) on 16 vCPUs, summing to 25 min.", "r²SCAN+rVV10 single point, 2 runs (20 atoms): 10 s (36 k-points) and 15 s (64 k-points) on 4 vCPUs (Intel Xeon).", "Together these used 13 vCPU-hours.", "Its runs, timed or not, include those on the perfect crystal."]}}